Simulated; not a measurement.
{"formula": "Ti3Rh2Sn3", "space_group": "P-62m", "property": "plasma frequency and Fermi velocity", "method": {"name": "r²SCAN", "program": "The DFT code and BoltzTraP2 26.3.1", "known_error": "In our tests on 28 metals, its plasma frequencies missed the measured ones by 13% in the median and were mostly too high, most of all in the magnets Fe and FeSn, at 1.7 and 2.6 times the measured."}, "notes": ["BoltzTraP2 interpolated the bands from 1892 irreducible k-points. The sums over the Fermi surface are at 300 K, without spin–orbit coupling. The plasma frequency is Drude's, unscreened. All electrons are taken to have one mean free path λ, which isn't calculated. Correlations that make electrons heavier are left out.", "These are the figures of the magnetic order that is given, and can change much with that order."], "caution": "The crystal's structure or ground state is in some doubt; see the notes after the results.", "structure": {"cell": {"a": 7.399, "c": 3.007}, "sites": [["Ti", "3f", 0.3852, 0, 0], ["Rh", "2d", "1/3", "2/3", 0.5], ["Sn", "3g", 0.7404, 0, 0.5]], "relaxed_in": "r²SCAN", "starting_structure": "a calculated one from the Alexandria database"}, "values": {"plasma_frequency_eV": 3.22, "rms_fermi_velocity_1e5_m_per_s": 3.21, "resistivity_times_mean_free_path_1e-16_ohm_m2": 17.4, "lowest_plasma_frequency_eV": 2.3, "highest_plasma_frequency_eV": 3.59, "resistivity_times_mean_free_path_along_best_axis_1e-16_ohm_m2": 14.7, "resistivity_times_mean_free_path_along_worst_axis_1e-16_ohm_m2": 27.3, "spin_polarisation_of_current_percent": -4}, "ground_state": {"method": "r²SCAN", "program": "dft", "energy_above_hull_meV_per_atom": 81, "magnetic_order": "ferrimagnetic", "kind_of_order_is_decided_in_this_method": false}, "notes_on_the_results": {"notes": ["The plasma frequency is 3.59 eV in the ab plane and 2.30 along c, with a root mean square of 3.22.", "The resistivity times λ is 14.7 × 10⁻¹⁶ Ω m² in the ab plane and 27.3 along c, with a harmonic mean of 17.4.", "The mean plasma frequency is 2.23 eV for the majority spin and 2.32 eV for the minority spin, which add in squares. In these sums the two spins have 0.36 and 0.33 states per eV and atom, with root-mean-square velocities of 3.07 and 3.35 × 10⁵ m/s. With one relaxation time, the current's spin polarisation is 4%, in favour of the minority spin.", "The remaining notes are on the crystal's structure and ground state.", "The magnetic order is undecided, since most of the net moment is that of Ti spins, alone or in chains or layers, on which the other spins' couplings largely cancel, and no order was obtained that differs only in that these alternate. DFT often gives a metal weak moments that the real one lacks, so this one's may not be real."]}, "run_times": {"this_property": ["r²SCAN single point with band energies, 9 runs (8 atoms, 784 k-points, spin-polarised): from 33 s (bands at 128 k-points) to 69 s (bands at 784 k-points) on 16 vCPUs (AMD EPYC), summing to 6.8 min.", "BoltzTraP2, band interpolation and Boltzmann transport, 4 runs (8 atoms, 11 bands): from 9 s (128 irreducible k-points) to 33 s (1,892 irreducible k-points) on 4 vCPUs (AMD EPYC), summing to 63 s.", "Together these used 1.9 vCPU-hours."]}}